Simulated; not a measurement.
{"formula": "PbUO2(SeO3)2", "space_group": "Pmc2_1", "property": "point defect", "of": {"defect": "Bi on Pb's site", "site": ["Pb", "2a", 0, 0.0082, 0]}, "method": {"name": "r²SCAN supercell at one k-point, searched from several starting structures in PBEsol, corrected for its size, and set against HSE06's band edges", "program": "VASP 6.6.1, with our DFT code for the band edges and the permittivity, and pydefect 0.10.1 for the correction"}, "notes": ["Charges from +1 to −1 were calculated, in a supercell of 96 atoms whose images lie 11.8 Å apart. There, at one mean-value k-point, away from Γ, VASP relaxed twelve defect structures with PBEsol, and then, with r²SCAN, the best at each charge that the defect held. A relaxation stops, often at its first step in the second functional, once it is predicted to gain under 4 meV more in the first or 8 meV in the second, and that gain is counted. One that runs out of steps may have up to 50 meV left. The size correction (after Kumagai and Oba) uses a static permittivity of 8.1 to 18.6 by axis. Of two sites it is on the one that is lowest at a charge of +1, by 0.10 eV in PBEsol. Its other charges were started only there, and on another site its levels may differ.", "The band edges are HSE06's, by our DFT code, 3.5 eV apart. Aligned by the mean electrostatic potential, HSE06's valence-band top lies 0.44 eV below r²SCAN's, and its conduction-band bottom 0.94 eV above r²SCAN's, whose gap is 2.16 eV with the supercell's settings. These values leave out spin–orbit coupling, which narrows the ground state's gap by 0.19 eV. Unless it is said below, a deep level stays put while those edges move, so its depth changes by that edge's shift.", "Only the nearest neighbours are listed, so longer bonds may be left out.", "The remaining notes are on the crystal's structure and ground state.", "Where empty 5f levels set the gap, that in r²SCAN can be far narrower than a hybrid functional's, and we haven't tested it against measurement.", "With spin–orbit coupling a gap in r²SCAN is usually too narrow, so it needn't be nearer the real one than the gap without."], "caution": "Some of these results are doubtful; see the notes after them.", "structure": {"cell": {"a": 11.955, "b": 5.922, "c": 11.464}, "sites": [["Pb", "2a", 0, 0.0082, 0], ["Pb", "2b", 0.5, 0.4377, 0.2003], ["U", "4c", 0.2481, 0.5039, 0.4454], ["Se", "2a", 0, 0.3531, 0.2516], ["Se", "2b", 0.5, 0.1043, 0.9326], ["Se", "4c", 0.2677, 0.1391, 0.669], ["O", "2a", 0, 0.0893, 0.1995], ["O", "2b", 0.5, 0.1993, 0.7948], ["O", "4c", 0.1073, 0.3318, 0.3503], ["O", "4c", 0.1529, 0.3249, 0.0313], ["O", "4c", 0.1652, 0.1975, 0.5692], ["O", "4c", 0.2197, 0.2508, 0.7951], ["O", "4c", 0.3463, 0.3406, 0.3589], ["O", "4c", 0.3518, 0.3509, 0.6135], ["O", "4c", 0.3902, 0.245, 0.9969]], "relaxed_in": "r²SCAN", "starting_structure": "a measured one from the Crystallography Open Database"}, "values": {"stable_charges": null, "transition_levels": null, "formation_energy_with_fermi_level_at_valence_band_top_eV": null, "formation_energy_with_fermi_level_in_mid_gap_eV": null}, "ground_state": {"method": "r²SCAN", "program": "our DFT code", "energy_above_hull_meV_per_atom": 0, "magnetic_order": "none"}, "notes_on_the_results": {"notes": ["The defect's levels aren't settled, since at a charge of −1 a run didn't finish or didn't settle.", "The study goes on without counting those runs of the defect, so none of the numbers below is settled. That leaves no calculated state at a charge of −1, though one there may be stable. It may lie far lower, so any formation energy below may be far too high, and any charge beyond those that were calculated is a guess. As the Fermi level rises through the gap, the defect's charge goes from +1 to 0. (+1/0) lies 2.30 eV above the valence-band top and 1.25 eV below the conduction-band bottom. A missing state could only deepen the donor level.", "At a charge of +1, it has 5 O at 2.15 to 2.44 Å, where Pb had 5 O at 2.34 to 2.64 Å. At a charge of 0, with one unpaired electron and 89% of the atoms' spin on two U, it has 5 O at 2.19 to 2.34 Å, where Pb had 5 O at 2.34 to 2.64 Å.", "Formation energy, not settled: −0.29 eV with the Fermi level in mid-gap (−2.06 eV at the valence-band top and 0.24 eV at the conduction-band bottom), under the conditions of growth that favour the defect most, with chemical potentials, counted from the elements at 0 K, of −1.82 eV for Bi and −2.12 eV for Pb, in equilibrium with elemental Se, solid UO₂(SeO₃) from the Materials Project, solid U₃O₈ and solid Bi₂(SeO₃)₃ from the Materials Project. Where the energy is below zero, the defect would form until it had moved the Fermi level.", "At a charge of 0 the defect can capture a hole from the valence-band top, which frees 2.30 eV. Its luminescence isn't settled, since its levels aren't, so these numbers are only for information. The atoms then move, by 2.4 amu^½ Å in mass-weighted distance, and give 0.53 eV to phonons, so the emission peaks at 1.77 eV. Of that relaxation, 0.26 eV is the correction for the cell's size, mostly for the ions' polarisation beyond it. The motion and its forces are only those within the cell. By the forces that set off that motion, the phonons' mean energy is 79 meV, and so the Huang–Rhys factor is 6.7. That makes the band 0.48 eV wide at half its height in the cold, and 0.51 eV at 300 K. The two states' parabolas cross 1.5 eV up, which is the classical barrier to capture without light. Any error in HSE06's gap passes into these energies.", "At a charge of −1 at least one starting structure didn't settle, or rearranged the whole cell, and is left out. Spin–orbit coupling is left out, and could move a level in the 6p shell of Bi by half an eV or more, though hardly one in its 6s shell. Much of the conduction-band bottom lies on U, whose 5f levels r²SCAN misplaces, so the defect's levels are less sure than usual. At a charge of −1 the extra electrons spread widely from each of the search's usual starting structures that settled in PBEsol, whose conduction band lies too low. A DX centre isn't ruled out.", "The remaining notes are on the crystal's structure and ground state.", "The ground state's band edges weren't searched for again with spin–orbit coupling, so its gap with that may be too wide."], "on_the_method": {"known_error": "Twenty donors' levels were 0.15 eV from measured ones on average, but the seven deeper than 0.1 eV were 0.4 off and the worst 1.4; formation energies were 0.5 eV off for Schottky and Frenkel pairs, nearly all in halides, and a like calculation of neutral oxygen vacancies was 0.8 eV off."}}, "run_times": {"this_property": ["Our DFT code, r²SCAN single point (48 atoms, 12 k-points): 48 s on 4 vCPUs (AMD EPYC).", "Our DFT code, HSE06 single point (48 atoms, 8 k-points): 4.3 min on 32 vCPUs (AMD EPYC).", "Our DFT code, r²SCAN single point with band energies (48 atoms, 45 k-points, bands at 4 k-points): 28 s on 16 vCPUs (AMD EPYC).", "Our DFT code, r²SCAN DFPT Γ-point phonons, permittivity and Born charges with their ground state (48 atoms, 24 k-points, 96-point k-mesh for the field's response in a reduced basis): 5.6 h on 16 vCPUs (AMD EPYC).", "pydefect, finite-size charge corrections, 13 runs: 2 to 4 s each on 4 vCPUs, summing to 35 s.", "Its runs, timed or not, include those on the perfect crystal, and any on an element, but not those behind its hull of competing phases."]}}